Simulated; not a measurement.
{"formula": "RbNdP4O12", "space_group": "P2_1/c", "property": "refractive index and optical absorption", "method": {"name": "r²SCAN by independent particles, moved to HSE06's gap, without excitons, local fields, phonons or spin–orbit coupling", "program": "our DFT code", "known_error": "We have no test with 4f electrons held in the core, and in our tests on 54 other crystals with direct gaps over 1.2 eV, it missed the refractive index measured below the gap by 3% on average."}, "notes": ["The 4f electrons of Nd are held in the core, so every transition from or to them is missing, and the real crystal can absorb light below these onsets.", "The onsets share the error of HSE06's gap. In our tests on 19 crystals other than halides to which it gave over 6 eV, HSE06 missed the measured gap, mostly an edge of absorption, by 0.65 eV on average, and was usually too narrow.", "The remaining notes are on the crystal's structure and ground state.", "Nd is calculated as trivalent, with its 4f electrons held in the core, so their moment and levels are left out. Its PAW file is pslibrary's, regenerated with an added f projector that was set by agreement with VASP.", "The gap in r²SCAN is usually too narrow, but the 4f levels that are left out, above all Pr's and Tb's, can really lie inside a wide gap, and make the real one narrower still."], "values": {"refractive_index_at_long_wavelengths": 1.6, "electronic_permittivity": 2.57, "refractive_index_at_589_nm": 1.61, "refractive_index_at_589_nm_by_polarisation": {"at 61° from a": 1.61, "along b": 1.62, "at 26° from c": 1.62}, "birefringence_at_long_wavelengths": 0.01, "birefringence_at_589_nm": 0.011, "abbe_number": 78, "onset_of_direct_absorption_at_1_per_μm_eV": 7.96, "onset_above_band_gap_eV": 0.48, "onset_of_direct_absorption_at_10_per_μm_eV": 8.28, "direct_absorption_at_589_nm_per_μm": 0, "efficiency_of_an_ideal_solar_cell_0.5_μm_thick_by_direct_absorption_percent": 0.0}, "structure": {"cell": {"a": 10.514, "b": 9.092, "c": 12.941, "beta": 125.17}, "sites": [["Rb", "4e", 0.2426, 0.0715, 0.0433], ["Nd", "4e", 0.3157, 0.7271, 0.8158], ["P", "4e", 0.0242, 0.0263, 0.2742], ["P", "4e", 0.1973, 0.6019, 0.0209], ["P", "4e", 0.3197, 0.1726, 0.3588], ["P", "4e", 0.3836, 0.0959, 0.7395], ["O", "4e", 0.0393, 0.5423, 0.8955], ["O", "4e", 0.0664, 0.5843, 0.7133], ["O", "4e", 0.1327, 0.594, 0.3067], ["O", "4e", 0.1527, 0.3449, 0.8357], ["O", "4e", 0.16, 0.7041, 0.0898], ["O", "4e", 0.2616, 0.0522, 0.5949], ["O", "4e", 0.2732, 0.2068, 0.7514], ["O", "4e", 0.301, 0.6538, 0.9852], ["O", "4e", 0.3637, 0.0355, 0.3238], ["O", "4e", 0.4235, 0.2404, 0.4859], ["O", "4e", 0.4238, 0.534, 0.3231], ["O", "4e", 0.4871, 0.6816, 0.7467]], "relaxed_in": "r²SCAN", "starting_structure": "a measured one from the Crystallography Open Database"}, "ground_state": {"method": "r²SCAN", "program": "our DFT code", "energy_above_hull_meV_per_atom": 0, "magnetic_order_without_4f_moments": "none"}, "notes_on_the_results": {"notes": ["Every transition is moved up by 1.13 eV, which makes the least direct gap 7.48 eV, as in HSE06. That is also its band gap, to within 0.02 eV.", "The transition across r²SCAN's least direct gap, at Γ, is forbidden or nearly so: its Kane energy 2|p|²/m is under 0.01 eV. The first transition at that point whose mean Kane energy is 1 eV or more lies 0.80 eV higher.", "Direct absorption that is under 1 per μm, but can still matter in a thick piece, begins at the least direct gap of 7.48 eV.", "The polarisations' onsets lie close together: their spread, from where one reaches 1 per μm to where all do, is 0.03 eV.", "Up to 14 eV, the mean ε₂, smoothed by 0.1 eV, has peaks of 0.71 at 8.6 eV and 2.9 at 11.7 eV."]}, "run_times": {"this_property": ["Our DFT code, HSE06 single point with band energies (72 atoms, 6 k-points, bands at 7 k-points): 10 min on 32 vCPUs (Intel Xeon).", "Our DFT code, r²SCAN single point with independent-particle optics (72 atoms, 3×3×3 k-mesh, 474 bands, k·p interpolation between the k-points): 4.1 min on 16 vCPUs (Intel Xeon).", "Our DFT code, r²SCAN single point with independent-particle optics (72 atoms, 3×3×3 k-mesh, 1 k-point for the optics, 167 empty bands): 60 s on 16 vCPUs (AMD EPYC).", "Together these used 6.8 vCPU-hours."]}}